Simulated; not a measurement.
{"formula": "Tl2CeAg2S4", "space_group": "C2/m", "property": "effective masses", "method": {"name": "r²SCAN+rVV10 without spin–orbit coupling or phonons, as the bare bands' conductivity masses, averaged over each edge's carriers at 300 K", "program": "The DFT code and BoltzTraP2 26.3.1"}, "notes": ["A carrier's mass is the harmonic mean over directions.", "The distance to the next band is the least at one k-point, among the states within 0.1 eV of the edge.", "A density-of-states mass gives the effective density of states at 300 K, and can lie under the conductivity mass where a band isn't parabolic.", "Spin–orbit coupling on its heavy atoms can change the masses markedly.", "Values are capped at 50 mₑ. A heavier mass is only rough, and the interpolation's noise can make it far too light.", "Coordinates of k are in the reciprocal axes of the conventional cell.", "The remaining notes are on the crystal's structure and ground state.", "r²SCAN leaves the 4f electron of trivalent Ce at the Fermi level, which can make an insulator a metal. A partly filled 4f shell has several states in r²SCAN, and a calculation can end in one that is up to 0.1 eV per atom above the lowest.", "r²SCAN+rVV10 puts Cu's and Ag's filled d levels too high, so such a compound's gap is typically 0.6 to 1.1 eV too narrow, and can close.", "With spin–orbit coupling a gap in r²SCAN+rVV10 is usually too narrow, so it needn't be nearer the real one than the gap without."], "caution": "Some of these results are doubtful; see the notes after them.", "structure": {"cell": {"a": 14.923, "b": 4.122, "c": 7.552, "beta": 111.33}, "sites": [["Tl", "4i", 0.1377, 0, 0.5678], ["Ag", "4i", 0.3209, 0, 0.0211], ["Ce", "2a", 0, 0, 0], ["S", "4i", 0.1961, 0, 0.198], ["S", "4i", 0.4935, 0, 0.2384]], "relaxed_in": "r²SCAN+rVV10", "starting_structure": "a calculated one from the Alexandria database"}, "values": {"electron_mass_mₑ": 39, "electron_masses_by_direction_mₑ": {"along b": 16, "at 3° from c": "over 50", "at 3° from the normal to the bc plane": "over 50"}, "electron_density_of_states_mass_mₑ": 31, "effective_density_of_conduction_states_at_300_K_per_cm3": 4.4e+21, "conduction_bottom_at": "zone-boundary point k = (0.5, 0.5, −0.5)", "distance_to_the_next_conduction_band_eV": 0.02, "hole_mass_mₑ": 2.0, "hole_masses_by_direction_mₑ": {"along b": 0.83, "at 5° from [10−1]": 5.1, "at 27° from the normal to the ab plane": 9.2}, "hole_density_of_states_mass_mₑ": 2.9, "effective_density_of_valence_states_at_300_K_per_cm3": 1.2e+20, "valence_top_at": "Γ", "distance_to_the_next_valence_band_eV": 0.07}, "ground_state": {"method": "r²SCAN+rVV10", "program": "dft", "energy_above_hull_meV_per_atom": 0, "magnetic_order": "none"}, "notes_on_the_results": {"notes": ["Electrons, whose edge lies at the zone-boundary point k = (0.5, 0.5, −0.5): 16.1 mₑ along b, 110 at 3° from c and 200 at 3° from the normal to the bc plane, with a harmonic mean of 39.3. Their density-of-states mass, with all bands and valleys, is 31.2 mₑ. At the edge's own wavevector, the next band lies 0.04 eV higher. Among the states within 0.1 eV of the edge, that vertical distance falls to about 0.02 eV.", "The gap of these bands, 0.75 eV, is well under HSE06's with spin–orbit coupling, 1.44, so their edges may be other states than the real ones, or have other shapes.", "The conduction band may be cerium's 4f, which r²SCAN misplaces.", "The remaining notes are on the crystal's structure and ground state.", "Its Ce comes out tetravalent, with no moment, which is doubtful in a compound without N, O, F or Cl: in our tests Ce was trivalent in all 30 such compounds that had a gap and a measured structure, though most of their formulas ask for that. So the real crystal, if it exists, may have moments on Ce, and then a narrower gap or none, whatever the method's usual error."], "on_the_method": {"known_error": "We have no test on bands as narrow as its electrons', whose masses depend strongly on the functional, and whose real carriers often hop as small polarons."}}, "run_times": {"this_property": ["r²SCAN+rVV10 single point with band energies, 5 runs (9 atoms, 108 k-points): from 8 s to 25 s (both of those: bands at 320 k-points) on 16 vCPUs, summing to 80 s.", "r²SCAN+rVV10 single point with band energies (9 atoms, 108 k-points, bands at 1 k-point): 19 s on 4 vCPUs (Intel Xeon).", "BoltzTraP2, band interpolation and Boltzmann transport (9 atoms, 10 bands, 597 irreducible k-points): 11 s on 4 vCPUs (Intel Xeon).", "Together these used 23 vCPU-minutes."]}}